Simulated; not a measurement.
{"formula": "Na5Pr4Si4O16F", "space_group": "I-4", "property": "Bader charges", "method": {"name": "r²SCAN, with Bader's analysis of the density", "program": "our DFT code", "known_error": "In our tests on ten compounds of lanthanides with 4f in the core, our DFT code's charge on the lanthanide was 0.03 to 0.08 e higher than VASP's, and no other element's differed by more."}, "notes": ["A Bader charge is not an oxidation state: in a salt it's usually smaller, and in an alloy it also counts how the atoms share the space.", "Our own script averages the atoms' charges, and gives any maximum of the density on a bond between two like atoms of a non-metal or metalloid to those atoms.", "The remaining notes are on the crystal's structure and ground state.", "Pr is calculated as trivalent, with its 4f electrons held in the core, so their moment and levels are left out. Its PAW file is pslibrary's, regenerated with an added f projector that was set by agreement with VASP.", "Pr's filled 4f level can really lie above the anions' bands, and narrow the gap greatly.", "The gap in r²SCAN is usually too narrow, unless a real 4f level lies inside it."], "structure": {"cell": {"a": 12.019, "c": 5.495}, "sites": [["Na", "2a", 0, 0, 0], ["Na", "8g", 0.0885, 0.3947, 0.4839], ["Pr", "8g", 0.1177, 0.8155, 0.48], ["Si", "8g", 0.1008, 0.2478, 0.991], ["O", "8g", 0.0371, 0.2183, 0.7378], ["O", "8g", 0.0452, 0.1832, 0.22], ["O", "8g", 0.1052, 0.3825, 0.0333], ["O", "8g", 0.2018, 0.7715, 0.0493], ["F", "2b", 0, 0, 0.5]], "relaxed_in": "r²SCAN", "starting_structure": "a calculated one from the Materials Project"}, "values": {"mean_charges_e": {"Na": 0.89, "Pr": 2.28, "Si": 3.29, "O": -1.62, "F": -0.86}, "mean_basin_volumes_Å3": {"Na": 9.1, "Pr": 16.3, "Si": 2.8, "O": 16.4, "F": 13.0}}, "ground_state": {"method": "r²SCAN", "program": "our DFT code", "energy_above_hull_meV_per_atom": 0, "magnetic_order_without_4f_moments": "none"}, "run_times": {"this_property": ["Our DFT code, r²SCAN single point with Bader charges (30 atoms, 160 k-points): 26 s on 16 vCPUs (AMD EPYC)."]}}